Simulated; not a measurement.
{"formula": "Y6Co2Sn", "space_group": "Immm", "property": "magnetic ordering temperature, exchange couplings and magnons", "method": {"name": "r²SCAN linear response, with a classical Monte Carlo", "program": "The DFT code and UppASD 6.0.2"}, "notes": ["These values belong to the calculated collinear order, which may well not be the real one, and another order would have others.", "The spins are turned slightly, with all the electrons free to relax, and the energy is mapped on E = −Σ J e·e over pairs of unit vectors, so a positive J favours parallel spins.", "The model leaves out anisotropy, which can hold a collinear order against a small gain.", "The Curie–Weiss temperature is much rougher than an ordering temperature, and can have the wrong sign where couplings compete.", "A coupling's neighbours are the number of such pairs that an atom of its first site has, on average.", "An element's sites are numbered as they come in the structure.", "The values leave out spin–orbit coupling.", "The remaining notes are on the crystal's structure and ground state.", "r²SCAN puts the magnetic metals Cr, Fe and Co too low in energy beside many of their compounds, so one that has been made can seem unstable, most of all where that element is among its competing phases.", "r²SCAN can give a metal moments that are too large, or that the real one lacks, and can choose the wrong order."], "caution": "Some of these results are doubtful; see the notes after them.", "structure": {"cell": {"a": 9.587, "b": 9.708, "c": 9.965}, "sites": [["Y", "8l", 0, 0.2864, 0.228], ["Y", "8m", 0.1985, 0, 0.1839], ["Y", "8n", 0.2876, 0.3159, 0], ["Co", "4g", 0, 0.1147, 0], ["Co", "4i", 0, 0, 0.3912], ["Sn", "2b", 0, 0.5, 0.5], ["Sn", "2d", 0.5, 0, 0.5]], "relaxed_in": "r²SCAN", "starting_structure": "a calculated one from the Materials Project"}, "values": {"curie_temperature_K": null, "mean_field_temperature_K": null, "curie_weiss_temperature_K": 316, "model_keeps_the_order": false, "magnon_bandwidth_meV": null, "mean_spins_by_hirshfeld_partitioning_μB": {"Co1": 0.93, "Co2": 0.88}, "chief_couplings": [{"pair": "Co2–Co2", "distance_Å": 2.17, "neighbours": 1, "J_meV": 57.7}, {"pair": "Co2–Co2", "distance_Å": 7.8, "neighbours": 1, "J_meV": -4.4}, {"pair": "Co1–Co1", "distance_Å": 2.23, "neighbours": 1, "J_meV": 82.7}, {"pair": "Co1–Co2", "distance_Å": 4.05, "neighbours": 2, "J_meV": -0.5}, {"pair": "Co1–Co2", "distance_Å": 6.17, "neighbours": 2, "J_meV": 6.1}, {"pair": "Co1–Co2", "distance_Å": 6.17, "neighbours": 4, "J_meV": 0.8}, {"pair": "Co1–Co2", "distance_Å": 7.73, "neighbours": 4, "J_meV": 0.6}]}, "ground_state": {"method": "r²SCAN", "program": "dft", "energy_above_hull_meV_per_atom": 33, "magnetic_order": "ferrimagnetic", "kind_of_order_is_decided_in_this_method": false}, "notes_on_the_results": {"notes": ["In this calculation it is a metal. The moments on Y1 (0.26 μB), Y2 (0.30 μB) and Y3 (0.25 μB) count as induced, and not as spins. Induced moments are by Hirshfeld's partitioning. The spins of Co1 and Co2 are given the atoms' own moments, by Hirshfeld's partitioning, since the DFT code's figure for the moment that turns with each is much smaller, or of the other sign. The magnons depend on that choice, and are rough.", "All of one atom's couplings add up to: Co1 +93.0, Co2 +68.9 meV. The model fades them out between 12 and 24 Å, and each sum is of the faded ones, though the chief couplings are given whole.", "Cooled in UppASD, the model ends in a spiral with a period of about 23 Å, 4.0 meV per spin below this order. That gain is 9.0% of the cooled state's energy. In that state the Co1–Co2 pairs at 6.17 Å that are parallel in this order have a mean cosine of +0.62, and the Co1–Co2 pairs at 13.91 Å that are parallel in this order have a mean cosine of −0.98.", "In a classical Monte Carlo (UppASD) the cooled state orders at 77 K, against 366 K in mean field. Since that state isn't the collinear order that was calculated, neither of its temperatures is given as a value. Couplings from small turns may not hold so far from the calculated order, so they suggest only that turning some spins would lower it. Moments this small change their size as they turn, which the model leaves out, so the temperatures may be wrong by a factor of two or more.", "The response is on a k-mesh of 192 points, with a smearing of 0.1 eV.", "A metal's distant couplings converge slowly. In our test on 142 metals of up to 16 atoms, by the force theorem, a k-mesh 1.5 times as fine, with the couplings faded out by 36 Å, changed the mean-field temperature by a median 1%. It changed those stiffnesses and magnon speeds that we would give as values by a median 3%, and one in ten by over 14%, and it reversed the order's stability against small turns in 9 of the metals.", "The remaining notes are on the crystal's structure and ground state.", "The magnetic order is undecided, since the lowest states are too close to rank with confidence."]}, "run_times": {"this_property": ["r²SCAN single point (18 atoms, 32 k-points, spin-polarised, light settings): 41 s on 4 vCPUs (Intel Xeon).", "r²SCAN single point with exchange couplings (18 atoms, 192 k-points, spin-polarised): 8.9 min on 16 vCPUs (Intel Xeon).", "UppASD, classical Heisenberg Monte Carlo temperature scan with the model's ground state (4 spins and 1,014 couplings per cell, supercells of some thousands of spins): 3.4 min on 2 vCPUs (AMD EPYC).", "Together these used 2.5 vCPU-hours."]}}